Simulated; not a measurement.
{"formula": "ZrP2O7", "space_group": "Pnnm", "property": "point defect", "of": {"defect": "C on O's site", "site": ["O", "2c", 0, 0.5, 0]}, "method": {"name": "r²SCAN supercell at one k-point, searched from several starting structures in PBEsol, relaxed in VASP, given its energies by single points in our DFT code, corrected for its size, and set against HSE06's band edges", "program": "VASP 6.6.1 for the supercells' structures, with our DFT code for their energies, our DFT code for the band edges and the permittivity, and pydefect 0.10.1 for the correction", "known_error": "Twenty-four acceptors' levels were 0.26 eV from measured ones on average, and mostly too deep; formation energies were 0.5 eV off for Schottky and Frenkel pairs, nearly all in halides, and a like calculation of neutral oxygen vacancies was 0.8 eV off. All those tests but the oxygen vacancies' had VASP's energies for the supercells, and not our DFT code's. The cells weren't relaxed again in our DFT code, which would usually change the energies only slightly. A capture's relaxation and emission peak are more sensitive to that."}, "notes": ["Each charge's spin was chosen at a k-point that splits degenerate levels, and in PBEsol unless another came close there, so a higher one may be the true one. Only the nearest neighbours are listed, so longer bonds may be left out. HSE06 often makes so wide a gap too narrow, by a few tenths of an eV or, in the widest, by over 2 eV, so levels may lie further from one edge or both than is given, and one just inside the true gap may be missed. The edges' error also passes into the formation energies of charged states, and of those with a shallow or localised carrier.", "The remaining notes are on the crystal's structure and ground state.", "A real form can lie above another if it is made at high pressure or temperature. DFT can also misrank two forms, as r²SCAN puts rutile above anatase, and hcp Co above bcc.", "The gap in r²SCAN is typically 20 to 30% too narrow, by our tests."], "caution": "Some of these results are doubtful; see the notes after them.", "values": {"host_band_gap_eV": 6.07, "stable_charges": [2, 0, -1, -2], "further_charges_may_be_stable": true, "transition_levels": [{"charges": "+2/0", "above_valence_band_eV": 2.36, "below_conduction_band_eV": 3.71}, {"charges": "0/-1", "above_valence_band_eV": 3.75, "below_conduction_band_eV": 2.32}, {"charges": "-1/-2", "above_valence_band_eV": 5.01, "below_conduction_band_eV": 1.06}], "formation_energy_with_fermi_level_at_valence_band_top_eV": {"+2": null, "+1": null, "0": 3.41, "-1": 7.16, "-2": 12.18}, "formation_energy_with_fermi_level_in_mid_gap_eV": 3.41, "growth_for_these_energies": {"favours_the_defect": "most", "chemical_potentials_from_elements_at_0_K_eV": {"C": 0.0, "O": -3.33}, "in_equilibrium_with": ["elemental C", "elemental P", "solid Zr₂O(PO₄)₂ from the Materials Project"]}, "unpaired_electrons": {"+2": null, "0": 2, "-1": 1, "-2": 0}}, "structure": {"cell": {"a": 6.797, "b": 8.482, "c": 5.442}, "sites": [["Zr", "2a", 0, 0, 0], ["P", "4g", 0.1889, 0.3932, 0], ["O", "2c", 0, 0.5, 0], ["O", "4g", 0.1189, 0.2242, 0], ["O", "8h", 0.198, 0.933, 0.2691]], "relaxed_in": "r²SCAN", "starting_structure": "a measured one from the Crystallography Open Database"}, "ground_state": {"method": "r²SCAN", "program": "our DFT code", "energy_above_hull_meV_per_atom": 19, "magnetic_order": "none"}, "notes_on_the_results": {"notes": ["The perfect crystal gains by a distortion that a defect or a carrier set off in another calculation, so it is probably unstable at 0 K, and these numbers are for the undistorted form.", "Charges from +2 to −2 were calculated, in a supercell of 80 atoms whose images lie 10.9 Å apart. There, at one mean-value k-point, away from Γ, VASP relaxed 20 defect structures with PBEsol, and then, with r²SCAN, the best at each charge that the defect held. A relaxation stops, often at its first step in the second functional, once it is predicted to gain under 4 meV more in the first or 8 meV in the second, and that gain is counted. One that runs out of steps may have up to 50 meV left. The size correction (after Kumagai and Oba) uses a static permittivity of 7.8 to 8.3 by axis. Of three sites it is on the one that is lowest at a charge of −2, by 1.06 and 1.28 eV in PBEsol. Its other charges were started only there, and on another site its levels may differ.", "Aligned by the mean electrostatic potential, HSE06's valence-band top lies 0.82 eV below r²SCAN's, and its conduction-band bottom 0.35 eV above r²SCAN's, whose gap is 4.90 eV with the supercell's settings. Unless it is said below, a deep level stays put while those edges move, so its depth changes by that edge's shift.", "The formation energies and levels are from single points in our DFT code with r²SCAN, at the same k-point, on the structures that VASP relaxed: the perfect cell's and the defect's at charges of +2, +1, 0, −1 and −2. The elements' energies are our DFT code's too, as the chemical potentials are. The structures, the spins, the orbitals that decide which states count and the relaxation that follows a capture are VASP's. So are r²SCAN's own gap and band edges above, and the energy by which the perfect crystal traps a carrier, which therefore compares only roughly with the energies here.", "The level (+2/0) takes more than one electron at once, but a charge between may be stable, so a negative U isn't shown.", "At a charge of −2, it has 2 P at 1.58 Å, where O had 2 P at 1.57 Å, and lies 0.3 Å off the site. At a charge of −1, with one unpaired electron and 72% of the atoms' spin on one C, it has 2 P at 1.66 Å, where O had 2 P at 1.57 Å, and lies 0.5 Å off the site. At a charge of 0, with two unpaired electrons and 72% of the atoms' spin on one C, it has 2 P at 1.72 Å, where O had 2 P at 1.57 Å, and lies 0.3 Å off the site. At a charge of +2, it has 1 O at 1.20 Å, where O had 2 P at 1.57 Å (of which 2 P are now 1.82 to 1.88 Å away), and lies 1.1 Å off the site, and 2 O atoms have moved 1.1 to 1.4 Å off their sites.", "O₂ is taken as no richer than at 1000 K and 1 bar, and all else is at 0 K. With the Fermi level near enough to the valence-band top its energy may be below zero, and if so it would form until it had pushed the Fermi level back.", "At one or more charges, the potentials at the distant atoms, on which the correction for the supercell's size is aligned, disagree among themselves. So that correction is unusually uncertain there, and the values that it's likeliest to spoil aren't given.", "With two or more holes, this defect may have a lower structure than the search found, since the atoms around it can then bond or move in more ways than were tried. So the values that this is likeliest to change aren't given, and the others are for the structures that were found.", "The remaining notes are on the crystal's structure and ground state.", "Its volume ends 6% larger than in the measured structure from which it began, which is beyond the usual error.", "The crystal lies 19 meV per atom above another structure of this formula, one built by analogy with a form of HfP₂O₇, in space group P2_1/c."]}, "run_times": {"this_property": ["Our DFT code, r²SCAN single point (20 atoms, 36 k-points): 9 s on 4 vCPUs (Intel Xeon).", "Our DFT code, HSE06 single point with band energies (20 atoms, 24 k-points, bands at 3 k-points): 65 s on 16 vCPUs (Intel Xeon).", "Our DFT code, r²SCAN single point with band energies (20 atoms, 90 k-points, bands at 4 k-points): 20 s on 4 vCPUs (Intel Xeon).", "Our DFT code, r²SCAN DFPT Γ-point phonons, permittivity and Born charges with their ground state (20 atoms, 36 k-points, further k-points of its own for the field's response): 35 s on 16 vCPUs (AMD EPYC).", "pydefect, finite-size charge corrections, 22 runs: 2 to 4 s each on 4 vCPUs (AMD EPYC), summing to 57 s.", "Our DFT code, r²SCAN single point, 6 runs (80 atoms, 1 k-point): from 36 s to 1.9 min (spin-polarised, charged cell) on 4 vCPUs (Intel Xeon), summing to 7.6 min.", "Its runs, timed or not, include those on the perfect crystal, and any on an element, but not those behind its hull of competing phases."]}}